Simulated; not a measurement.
{"formula": "Sc3CoIr2Sn3", "space_group": "P-62m", "property": "phonon-limited electrical resistivity", "method": {"name": "An attempt at harmonic phonons and their coupling to each spin's electrons by linear response in PBEsol, without spin–orbit coupling", "program": "dft", "known_error": "It leaves out magnons and disorder of the spins, and in our tests it gave 0.24 to 0.79 times the measured resistivities of seven magnets that are ordered at 300 K, and Fe's current a polarisation of 21%, against 77% measured in a film (arXiv:2412.20531)."}, "notes": ["It's in PBEsol since we don't run r²SCAN's linear response on magnets.", "The remaining notes are on the crystal's structure and ground state.", "r²SCAN can give a metal moments that are too large, or that the real one lacks, and can choose the wrong order."], "caution": "The crystal's structure or ground state is in some doubt; see the notes after the results.", "structure": {"cell": {"a": 7.546, "c": 3.295}, "sites": [["Sc", "3f", 0.3948, 0, 0], ["Co", "1a", 0, 0, 0], ["Ir", "2d", "1/3", "2/3", 0.5], ["Sn", "3g", 0.7307, 0, 0.5]], "relaxed_in": "r²SCAN", "starting_structure": "a guess, made by putting other elements into another crystal's structure, and relaxing or resizing it with learned potentials"}, "values": {"resistivity_300K_microohm_cm": null}, "ground_state": {"method": "r²SCAN", "program": "dft", "energy_above_hull_meV_per_atom": 0, "magnetic_order": "antiferromagnetic", "kind_of_order_is_decided_in_this_method": false}, "notes_on_the_results": {"notes": ["No value is given. PBEsol loses its moments, so the response would be of another state than the ground state's. Either state may be the real one.", "The remaining notes are on the crystal's structure and ground state.", "The magnetic order is undecided, since the lowest states are too close to rank with confidence."]}, "run_times": {"this_property": ["PBEsol single point, 2 runs (18 atoms): 58 s (36 k-points, spin-polarised) and 2.0 min (288 k-points) on 4 vCPUs (Intel Xeon).", "PBEsol single point (18 atoms, 288 k-points, spin-polarised): 42 s on 16 vCPUs (Intel Xeon).", "PBEsol relaxation, 2 runs (18 atoms, 5 steps): 28 s (165 k-points) and 68 s (288 k-points) on 16 vCPUs (Intel Xeon).", "Together these used 49 vCPU-minutes."]}}